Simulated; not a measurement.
{"formula": "Sn(NH2)2F2", "space_group": "C2/m", "property": "spin–orbit splittings at the band edges", "method": {"name": "r²SCAN with spin–orbit coupling", "program": "dft", "known_error": "In our tests on 11 semiconductors with no atom heavier than tellurium, r²SCAN's split-off energies were typically 5% under the measured ones (in Carrier and Wei, arXiv:cond-mat/0403409), while its gaps are usually too narrow, and its spin splittings have had only one test against measurement (Sakano et al., arXiv:1205.3005)."}, "notes": ["The bands, and so the gap, were made self-consistent with spin–orbit coupling, with no atom moved.", "The crystal has an inversion, which with time reversal keeps every level twofold, so no band's spins are split.", "Coordinates of k are in the reciprocal axes of the conventional cell.", "The remaining notes are on the crystal's structure and ground state.", "The gap in r²SCAN+rVV10 is typically 20 to 30% too narrow, by our tests."], "values": {"r²SCAN_gap_without_the_coupling_eV": 3.8, "r²SCAN_gap_with_the_coupling_eV": 3.8, "valence_top_at": "zone-boundary point k = (1, 0, 0)", "conduction_bottom_at": "Γ", "valence_spin_splitting_meV": 0, "valence_spin_splitting_coefficient_α_eV_Å": 0, "conduction_spin_splitting_meV": 0, "conduction_spin_splitting_coefficient_α_eV_Å": 0}, "structure": {"cell": {"a": 10.676, "b": 3.265, "c": 4.974, "beta": 107.35}, "sites": [["Sn", "2a", 0, 0, 0], ["N", "4i", 0.3891, 0, 0.7629], ["H", "4i", 0.294, 0, 0.7696], ["H", "4i", 0.3872, 0, 0.5567], ["F", "4i", 0.1195, 0, 0.7548]], "relaxed_in": "r²SCAN+rVV10", "starting_structure": "a measured one, of the deuterated compound, from the Crystallography Open Database"}, "ground_state": {"method": "r²SCAN+rVV10", "program": "dft", "energy_above_hull_meV_per_atom": 0, "magnetic_order": "none"}, "notes_on_the_results": {"notes": ["Without the coupling, neither edge is a threefold level that lies clear of the other bands, so no split-off energy is given."]}, "run_times": {"this_property": ["r²SCAN single point, 2 runs (9 atoms): 5 s (120 k-points) and 7 s (450 k-points) on 4 vCPUs (AMD EPYC).", "r²SCAN single point with band energies, 4 runs (9 atoms, 120 k-points): from 4 s (bands at 21 k-points) to 9 s (bands at 217 k-points) on 4 vCPUs (AMD EPYC), summing to 22 s.", "r²SCAN+SOC single point with band energies (9 atoms, 120 k-points, with a search for the band edges over many further k-points): 7 s on 16 vCPUs (AMD EPYC).", "Together these used 4.1 vCPU-minutes."]}}